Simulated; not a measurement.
{"material": "amorphous Ta₀.₉Er₀.₁O₂.₄ on GaN", "family": "amorphous insulators on GaN and silicon carbide", "design": {"channel": "GaN", "host": "Ta", "guest": "Er", "share": 0.1, "nitrogen": 0}, "what": "one cell of amorphous Ta₀.₉Er₀.₁O₂.₄", "formula": "Er3Ta27O72", "method": "Quenched from the melt with the learned potential PET-MAD, which also gave the vibrations, and relaxed with its cell in r²SCAN (our DFT code). The gap with vibrations is from one snapshot, so its difference from the gap at rest is noisy. A gap is at Γ. It passes over one filled level for every 20 anions, and up to as many empty ones that are spread over fewer than ten atoms. The optical permittivity is from r²SCAN in VASP.", "check_against_measurements": {"summary": "Barriers for holes were compared with 18 photoemission values from three groups, mostly of simple oxides on GaN. A change of insulator within one group's values was 0.63 eV off, against 1.03 eV for predicting no change, but among the metal oxides alone it was hardly better than predicting no change. Barriers for electrons failed the same check (1.6 eV off, no better than no change), and oxynitrides, the interface's own dipole and the other properties are unchecked.", "properties": {"barrier for holes": {"bar": "missed, with an error in a change of 0.63 eV, where 0.5 was allowed and predicting no change gives 1.03", "least_change_taken_as_resolved": "0.65 eV"}}, "failed": {"barrier for electrons": "an error in a change of 1.63 eV, against a bar of 0.50 and 1.60 for predicting no change"}}, "known_limit": "Against 12 measured cases on GaN and SiC, ten of this method's conduction edges were within about 0.8 eV, as often high as low. MgO's was about 3 eV too low, and that of an oxide of Al and Ti 1.5 eV too high. So a change in the barrier for electrons between insulators was no better than predicting none. Where our DFT code holds a lanthanide's 4f shell in the core, it uses pslibrary's PAW files with an added f projector. That projector was set by agreement with VASP, so a repeat in VASP isn't wholly independent.", "caveats": ["The learned potential treated Er as Y. DFT has Er with its 4f shell in the core, so the edges leave out any 4f levels.", "By our own rule, a cell is partly crystallised if its cations' strongest Bragg peak is over half a perfect crystal's. Glassy ones have 0.15 to 0.4 of it, and some lie between.", "The hybrid's gaps of these glasses can miss those of real films by about 2 eV either way. Silica's is 9.9 eV against a measured 8.9 (Afanas'ev and Stesmans, 2000), and MgO's barriers on GaN are 2.3 eV for holes and 0.1 for electrons, against a measured 1.2 and 2.8 (Supardan and colleagues, 2019)."], "quench_ps": 13.8, "partly_crystallised": false, "density_g_cm3": 7.52, "optical_permittivity_zz": 3.978, "gap_ev": {"r2scan": 3.997, "hse06": 5.059, "dielectric_dependent_pbe0": 5.841, "dielectric_dependent_pbe0_with_vibrations": 5.622}, "cations": {"Er": {"anions_around": 7.0, "median_bond_angstrom": 2.254}, "Ta": {"anions_around": 5.815, "median_bond_angstrom": 1.966}}, "largest_force_left_ev_angstrom": 0.033, "structure_from_learned_potential": {"lattice_angstrom": [[11.328, 0.0, 0.0], [0.0, 11.328, 0.0], [0.0, 0.0, 11.328]], "sites_fractional": [["O", 0.7723, 0.6095, 0.353], ["O", 0.1228, 0.1458, 0.7065], ["O", 0.1193, 0.3196, 0.4839], ["O", 0.3847, 0.1775, 0.2296], ["Ta", 0.9354, 0.695, 0.4679], ["Ta", 0.3714, 0.6424, 0.3315], ["O", 0.2255, 0.5769, 0.4082], ["Ta", 0.2024, 0.1871, 0.5579], ["O", 0.0582, 0.7673, 0.5376], ["O", 0.9515, 0.1435, 0.3605], ["Ta", 0.66, 0.691, 0.4877], ["O", 0.4183, 0.4818, 0.3609], ["O", 0.2147, 0.7342, 0.2324], ["O", 0.422, 0.8028, 0.244], ["O", 0.8008, 0.1695, 0.8955], ["Ta", 0.422, 0.9117, 0.3886], ["Ta", 0.1134, 0.4513, 0.3849], ["Ta", 0.4121, 0.9892, 0.704], ["O", 0.5471, 0.0013, 0.3176], ["Ta", 0.04, 0.7619, 0.898], ["O", 0.3893, 0.9834, 0.5348], ["O", 0.8751, 0.3799, 0.948], ["O", 0.1446, 0.7123, 0.7888], ["Er", 0.5157, 0.2487, 0.5945], ["O", 0.0202, 0.4304, 0.2545], ["O", 0.6849, 0.2701, 0.0586], ["O", 0.2385, 0.3256, 0.8197], ["O", 0.3452, 0.9449, 0.0759], ["O", 0.9805, 0.9242, 0.2843], ["O", 0.9716, 0.7033, 0.2971], ["O", 0.3141, 0.0174, 0.8397], ["O", 0.9019, 0.6729, 0.8386], ["O", 0.088, 0.1377, 0.9274], ["Ta", 0.5526, 0.5117, 0.1203], ["O", 0.602, 0.4589, 0.9734], ["O", 0.6473, 0.5141, 0.5173], ["O", 0.7428, 0.0706, 0.2359], ["O", 0.5579, 0.0763, 0.6744], ["O", 0.243, 0.3847, 0.2495], ["O", 0.294, 0.2053, 0.0189], ["O", 0.586, 0.8506, 0.4579], ["Ta", 0.8432, 0.1943, 0.4822], ["Ta", 0.6881, 0.4057, 0.402], ["Er", 0.2289, 0.7036, 0.6114], ["O", 0.4486, 0.3868, 0.6993], ["O", 0.8672, 0.5322, 0.125], ["O", 0.0102, 0.9074, 0.8478], ["Ta", 0.6614, 0.0661, 0.8205], ["O", 0.0001, 0.5383, 0.4709], ["Ta", 0.0665, 0.8097, 0.1883], ["Ta", 0.7025, 0.9429, 0.3532], ["O", 0.6433, 0.4445, 0.2389], ["O", 0.1381, 0.1705, 0.2014], ["O", 0.4389, 0.3777, 0.1459], ["O", 0.6243, 0.2427, 0.801], ["O", 0.2371, 0.5203, 0.6617], ["O", 0.1614, 0.0645, 0.4796], ["O", 0.3424, 0.2582, 0.4673], ["Ta", 0.9544, 0.3897, 0.0991], ["Ta", 0.7607, 0.1187, 0.0787], ["O", 0.112, 0.3982, 0.0438], ["O", 0.7517, 0.8316, 0.2339], ["O", 0.1704, 0.7717, 0.0241], ["Er", 0.9512, 0.0875, 0.7946], ["O", 0.6511, 0.0294, 0.989], ["O", 0.782, 0.9896, 0.7542], ["O", 0.8401, 0.3473, 0.3876], ["O", 0.6199, 0.7075, 0.6563], ["Ta", 0.9951, 0.0799, 0.2119], ["O", 0.3301, 0.4722, 0.9626], ["O", 0.2962, 0.9871, 0.307], ["O", 0.9496, 0.7536, 0.0789], ["O", 0.9052, 0.2369, 0.1447], ["O", 0.3404, 0.1549, 0.6716], ["O", 0.4061, 0.6104, 0.1558], ["O", 0.8261, 0.6433, 0.5968], ["Ta", 0.5075, 0.7484, 0.8103], ["O", 0.6591, 0.7032, 0.8697], ["O", 0.5391, 0.9239, 0.8151], ["Ta", 0.7153, 0.3415, 0.9065], ["O", 0.7596, 0.0489, 0.4693], ["Ta", 0.3999, 0.3191, 0.3215], ["O", 0.4267, 0.6084, 0.7839], ["O", 0.5364, 0.6565, 0.3805], ["O", 0.38, 0.8196, 0.7002], ["O", 0.4316, 0.7518, 0.963], ["O", 0.7006, 0.2808, 0.5361], ["Ta", 0.2729, 0.0725, 0.1657], ["Ta", 0.3341, 0.7809, 0.0928], ["Ta", 0.3334, 0.4635, 0.7782], ["Ta", 0.223, 0.1623, 0.8468], ["O", 0.5553, 0.294, 0.3831], ["Ta", 0.8079, 0.6741, 0.1967], ["O", 0.6582, 0.6466, 0.1275], ["O", 0.1248, 0.966, 0.1388], ["O", 0.7946, 0.8073, 0.4556], ["O", 0.9059, 0.0323, 0.0719], ["O", 0.3481, 0.7633, 0.4547], ["Ta", 0.7636, 0.6315, 0.7575], ["O", 0.7376, 0.4748, 0.7836], ["Ta", 0.2765, 0.3647, 0.0735], ["O", 0.9148, 0.184, 0.6228]]}, "structure_after_r2scan": {"lattice_angstrom": [[11.298, 0.073, 0.059], [0.073, 11.561, 0.08], [0.059, 0.08, 11.056]], "sites_fractional": [["O", 0.7793, 0.6145, 0.3509], ["O", 0.1237, 0.1325, 0.7048], ["O", 0.1124, 0.3236, 0.4927], ["O", 0.3787, 0.1839, 0.2342], ["Ta", 0.9412, 0.6946, 0.4711], ["Ta", 0.3714, 0.643, 0.3317], ["O", 0.2244, 0.5772, 0.3984], ["Ta", 0.2017, 0.1925, 0.5582], ["O", 0.0651, 0.762, 0.5417], ["O", 0.9536, 0.1408, 0.3644], ["Ta", 0.6645, 0.6864, 0.4826], ["O", 0.4223, 0.4838, 0.358], ["O", 0.2158, 0.7455, 0.2355], ["O", 0.4255, 0.8014, 0.2421], ["O", 0.7975, 0.1709, 0.8916], ["Ta", 0.4288, 0.9068, 0.3897], ["Ta", 0.1139, 0.451, 0.3871], ["Ta", 0.4126, 0.9903, 0.7066], ["O", 0.5532, 0.9952, 0.3159], ["Ta", 0.0348, 0.7625, 0.8974], ["O", 0.3918, 0.984, 0.5335], ["O", 0.8695, 0.3753, 0.9492], ["O", 0.1438, 0.701, 0.7952], ["Er", 0.5126, 0.2498, 0.6029], ["O", 0.0169, 0.4256, 0.2591], ["O", 0.6804, 0.2683, 0.0606], ["O", 0.2363, 0.3233, 0.8017], ["O", 0.348, 0.9498, 0.0732], ["O", 0.9722, 0.9275, 0.2806], ["O", 0.9758, 0.7073, 0.2959], ["O", 0.312, 0.0192, 0.8434], ["O", 0.8959, 0.6756, 0.8423], ["O", 0.0867, 0.1441, 0.9293], ["Ta", 0.5529, 0.5137, 0.1253], ["O", 0.5994, 0.4581, 0.9755], ["O", 0.655, 0.5125, 0.5194], ["O", 0.7525, 0.0665, 0.2375], ["O", 0.5582, 0.0775, 0.6734], ["O", 0.2408, 0.3845, 0.2539], ["O", 0.2977, 0.2072, 0.0143], ["O", 0.59, 0.8448, 0.459], ["Ta", 0.8417, 0.1867, 0.4878], ["Ta", 0.6885, 0.3979, 0.4098], ["Er", 0.2351, 0.7027, 0.6206], ["O", 0.452, 0.3949, 0.6971], ["O", 0.8775, 0.5371, 0.1193], ["O", 0.0132, 0.9046, 0.8378], ["Ta", 0.6614, 0.0658, 0.8189], ["O", 0.9999, 0.5398, 0.4727], ["Ta", 0.0652, 0.816, 0.1881], ["Ta", 0.71, 0.9377, 0.3544], ["O", 0.6462, 0.4428, 0.2436], ["O", 0.1381, 0.1721, 0.1986], ["O", 0.4386, 0.3791, 0.1451], ["O", 0.6172, 0.2414, 0.8016], ["O", 0.2326, 0.5199, 0.649], ["O", 0.1702, 0.0809, 0.4644], ["O", 0.3414, 0.2723, 0.4755], ["Ta", 0.9532, 0.3885, 0.0996], ["Ta", 0.7597, 0.1206, 0.0769], ["O", 0.1101, 0.3907, 0.0425], ["O", 0.7516, 0.8293, 0.2283], ["O", 0.1661, 0.7814, 0.025], ["Er", 0.9536, 0.0828, 0.8021], ["O", 0.6475, 0.0326, 0.9916], ["O", 0.7857, 0.9906, 0.757], ["O", 0.8403, 0.3398, 0.3919], ["O", 0.6178, 0.702, 0.6557], ["Ta", 0.9941, 0.0834, 0.2095], ["O", 0.3215, 0.4672, 0.9571], ["O", 0.3035, 0.9849, 0.3061], ["O", 0.9475, 0.7597, 0.0756], ["O", 0.9034, 0.2368, 0.146], ["O", 0.3437, 0.1554, 0.6723], ["O", 0.405, 0.6114, 0.1542], ["O", 0.8269, 0.6443, 0.5989], ["Ta", 0.5014, 0.7458, 0.8034], ["O", 0.6488, 0.6943, 0.8737], ["O", 0.5416, 0.918, 0.8099], ["Ta", 0.7104, 0.3403, 0.9043], ["O", 0.7604, 0.0441, 0.4741], ["Ta", 0.4028, 0.3237, 0.3237], ["O", 0.4086, 0.6159, 0.7713], ["O", 0.5399, 0.6542, 0.3777], ["O", 0.3738, 0.8259, 0.7016], ["O", 0.4257, 0.7524, 0.9588], ["O", 0.6994, 0.2742, 0.5457], ["Ta", 0.2747, 0.0749, 0.1679], ["Ta", 0.3326, 0.7909, 0.0926], ["Ta", 0.3275, 0.4643, 0.7704], ["Ta", 0.2231, 0.1641, 0.8452], ["O", 0.5548, 0.2906, 0.3912], ["Ta", 0.8108, 0.6759, 0.1903], ["O", 0.6607, 0.6423, 0.1262], ["O", 0.1274, 0.9719, 0.1432], ["O", 0.7988, 0.8062, 0.4556], ["O", 0.9089, 0.0392, 0.0617], ["O", 0.3521, 0.7604, 0.4588], ["Ta", 0.7592, 0.6284, 0.7617], ["O", 0.7365, 0.473, 0.7836], ["Ta", 0.2764, 0.3611, 0.075], ["O", 0.9146, 0.1781, 0.6305]]}, "run_times": ["r²SCAN and HSE06 on the channel's crystal in our DFT code (4 atoms): 11 s on 16 vCPUs (Intel Xeon).", "melt, quench and vibrations of the glass with PET-MAD, 6 runs (102 atoms): 1,418 to 2,012 s each on 4 vCPUs (AMD EPYC).", "r²SCAN relaxation of the glass in our DFT code, 6 runs (102 atoms): 245 to 783 s each on 16 vCPUs (AMD EPYC, Intel Xeon).", "levels of the glass in our DFT code, once with HSE06 and twice with dielectric-dependent PBE0, 6 runs (102 atoms): 231 to 767 s each on 16 vCPUs (AMD EPYC, Intel Xeon).", "melt and quench of the insulator on the channel with PET-MAD, 10 runs (279 atoms): 890 to 1,611 s each on 16 vCPUs (AMD EPYC, Intel Xeon).", "r²SCAN relaxation of the stack in our DFT code, 10 runs (369 atoms): 392 to 779 s each on 16 vCPUs (AMD EPYC, Intel Xeon)."]}